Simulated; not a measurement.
{"formula": "WSeS", "space_group": "P-3m1", "property": "band gap under pressure", "method": {"name": "r²SCAN+rVV10, from cells of slightly less and more volume with the shape and atoms relaxed, at 0 K", "program": "our DFT code", "known_error": "In our tests of r²SCAN on nine mostly stiff crystals without moments, the gap's dE/d ln V was on average 1.0 eV from the measured one and its dE/dP 7 meV per GPa, though a soft crystal's error per GPa can be many times that."}, "notes": ["Its molecules, chains or layers are only weakly bound to one another, so the modulus, and any slope per GPa, is rough.", "The slopes leave out spin–orbit coupling, which can change them."], "caution": "Some of these results are doubtful; see the notes after them.", "structure": {"cell": {"a": 3.234, "c": 12.829}, "sites": [["W", "2d", "1/3", "2/3", 0.2402], ["Se", "2d", "1/3", "2/3", 0.6274], ["S", "2d", "1/3", "2/3", 0.879]], "relaxed_in": "r²SCAN+rVV10", "starting_structure": "a calculated one from the Materials Project"}, "values": {"gap_slope_with_pressure_meV_per_GPa": -94.6, "gap_slope_with_log_volume_eV": 3.8, "least_direct_gap_slope_with_log_volume_eV": -0.65, "hydrostatic_bulk_modulus_GPa": 40.2}, "ground_state": {"method": "r²SCAN+rVV10", "program": "our DFT code", "energy_above_hull_meV_per_atom": 11, "band_gap_eV": 0.98, "band_gap_with_spin_orbit_eV": 0.93, "magnetic_order": "none"}, "notes_on_the_results": {"notes": ["With 2% less and more volume (steps of 0.02 in ln V), and the shape and atoms relaxed, the pressure changes by +0.91 and −0.70 GPa, which is a bulk modulus of 40.2 GPa. Each 1% of volume changes a by 0.11% and c by 0.78%.", "The r²SCAN+rVV10 gap changes by −78 meV when squeezed and by +74 meV when stretched, so dE/d ln V is 3.80 eV and dE/dP is −94.6 meV per GPa.", "The least direct gap changes by +12 meV when squeezed and by −14 meV when stretched, so its dE/d ln V is −0.65 eV and its dE/dP is 16.1 meV per GPa.", "A slope of under 1 eV in the volume is within the method's error, so even its sign is unsure.", "The remaining notes are on the crystal's structure and ground state.", "Only estimates put some other structures of this formula higher, so one may still be lower. They rest on stored DFT results in VASP's r²SCAN+rVV10, shifted by a fit to the scale of our DFT code's r²SCAN+rVV10. Only the shift depends on structures that a learned potential relaxed.", "At its size, the gap in r²SCAN+rVV10 is typically 20 to 40% too narrow, by our tests, and can be under half the real one."]}, "run_times": {"this_property": ["Our DFT code, r²SCAN+rVV10 relaxation in a fixed cell, 5 runs (6 atoms, 432 k-points): from 4 s (1 step) to 32 s (3 steps) on 16 vCPUs (AMD EPYC), summing to 85 s.", "Our DFT code, r²SCAN+rVV10 single point with band energies, 3 runs (6 atoms, bands at 53 k-points): from 11 s to 12 s (both of those: 225 k-points) on 4 vCPUs (AMD EPYC), summing to 34 s.", "Together these used 25 vCPU-minutes."]}}